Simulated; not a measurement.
{"formula": "Fe4Ru8Ga3Ge", "space_group": "R-3m", "property": "magnetocrystalline anisotropy and orbital moments", "method": {"name": "r²SCAN with spin–orbit coupling, in the projected form, by second variation, summed by tetrahedra", "program": "dft", "known_error": "On 20 ferromagnetic metals in our tests, given their measured structures and orders, it had the measured easy direction for 16 and the anisotropy constant within a factor of two for 10, but another order can reverse its sign. r²SCAN has no unique form for spins that can tilt. On 60 random magnets with small cells, in the DFT code but with smearing, older PAW data and coarser k-meshes, the spin–orbit part in its multicollinear form, which we trust less, differed from the projected form's by a median of 21%, and had the other sign for 6. In the projected form, second variation came within 10% of self-consistent runs for 56 of the 58 of those that had both."}, "notes": ["In the calculated order, spins are opposed in all of the Fe1–Fe2 pairs at 4.19 Å and in none of the Fe1–Fe1 pairs at 4.20 Å. An element's sites are numbered as they come in the structure. The real crystal's pattern can be another.", "The anisotropy is for 0 K, and includes the dipolar energy. We haven't tested the orbital moments against measurements.", "The remaining notes are on the crystal's structure and ground state.", "r²SCAN can give a metal moments that are too large, or that the real one lacks, and can choose the wrong order."], "values": {"anisotropy_constant_MJ_per_m3": 3.05, "anisotropy_energy_meV_per_magnetic_atom": 1.0, "easy_axis": "c", "direction_is_clear_of_the_k_point_error": true, "orbital_moments_μB": {"spins along c": {"Fe1": 0.059, "Fe2": 0.061, "Ru1": -0.015, "Ru2": -0.007, "Ru3": -0.013, "Ru4": -0.007}, "spins along a": {"Fe1": 0.058, "Fe2": 0.057, "Ru1": 0.003, "Ru2": 0.004, "Ru3": 0.005, "Ru4": 0.007}}}, "structure": {"cell": {"a": 4.204, "c": 41.357}, "sites": [["Fe", "6c", 0, 0, 0.1241], ["Fe", "6c", 0, 0, 0.3749], ["Ru", "6c", 0, 0, 0.0626], ["Ru", "6c", 0, 0, 0.1868], ["Ru", "6c", 0, 0, 0.3125], ["Ru", "6c", 0, 0, 0.4381], ["Ga", "3a", 0, 0, 0], ["Ga", "6c", 0, 0, 0.2499], ["Ge", "3b", 0, 0, 0.5]], "relaxed_in": "r²SCAN", "starting_structure": "a calculated one, made by putting other elements into a structure from the Materials Project or the Crystallography Open Database and relaxing it with the learned potential PET-OMat"}, "ground_state": {"method": "r²SCAN", "program": "dft", "energy_above_hull_meV_per_atom": 0, "magnetic_order": "antiferromagnetic"}, "notes_on_the_results": {"notes": ["Spin–orbit coupling is added to the collinear state by second variation. In r²SCAN the spin moments within atomic spheres are Fe1 ±3.13, Fe2 ±3.12, Ru1 ±0.23, Ru2 ±0.23, Ru3 ±0.27, Ru4 ±0.34 μB. The magnetic atoms are taken to be those of Fe1 and Fe2.", "The easy axis is c. Spins at right angles to it, along a, cost 1.00 meV per magnetic atom more, so K = 3.05 MJ/m³, to within about 0.05 from the k-points and how they are summed.", "In meV per magnetic atom, the energy along a less that along c is made of +1.06 from spin–orbit coupling in second variation with smearing, +0.03 from removing the smearing and −0.09 from the dipolar fields between the atoms (without a sample's shape). Half the change in each element's spin–orbit energy is Fe +0.04, Ru +0.97, Ga +0.00, Ge +0.00. That splits what two elements cause together equally between them, and would add up to the first part if second order were exact.", "Orbital moments are means over a site's atoms, projected on orthogonalised (Löwdin) atomic orbitals, in second variation, and positive where parallel to the atom's spin.", "The dipolar part is summed over the spin density of the run without spin–orbit coupling. It leaves out each atom's field on itself, taking an atom to be all the points that lie nearest to it.", "In its projected form, r²SCAN sees the spin density only along the direction that is being tested, so a tilt of the spins away from that direction has no exchange field.", "The finest k-mesh has 1,568 points. The directions' energies are summed on it by tetrahedra, which have no smearing but converge more slowly with the k-mesh. The density, the spin and orbital moments and the elements' shares have a Gaussian smearing of 0.1 eV. The PAW data and the cutoff, of 561 eV, are the defaults of the DFT code."]}, "run_times": {"this_property": ["r²SCAN single point (16 atoms, 196 k-points, spin-polarised): 42 s on 4 vCPUs (Intel Xeon).", "NumPy and SciPy, dipolar sum over the spin density: 12 s on 4 vCPUs (Intel Xeon).", "r²SCAN single point with force-theorem magnetic anisotropy, continued from the converged state, 2 runs (16 atoms, 196 k-points, spin-polarised): 2.6 min and 8.5 min (1,568-point k-mesh for the non-self-consistent bands) on 4 vCPUs (Intel Xeon).", "Together these used 48 vCPU-minutes."]}}